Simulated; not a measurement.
{"formula": "Rb2BaPu2O7", "space_group": "I4/mmm", "property": "relaxed structure and formation energy", "method": {"name": "r²SCAN+U (U = 1 eV on Pu)", "program": "dft", "known_error": "On 18 oxides and halides of Np and Pu in our tests, each left out of the fit of its elements' energies, it missed measured formation enthalpies by 0.04 eV per atom on average, but, partly against estimated enthalpies, it put some halides 0.05 to 0.27 too low."}, "notes": ["A learned potential took the relaxation's first steps, and DFT finished it. No distortion of lower symmetry was looked for, except any that an order of spins or orbitals brings, so the crystal may be unstable against one.", "The values with spin–orbit coupling rest on a further run, with no atom moved and the spins started along c. All the others leave it out.", "The hull is built from a list of measured and predicted phases of these elements, in the same method. Most of those were relaxed by a learned potential and then loosely by DFT, which in a few left the potential's cell as it was.", "The energies of the metals with a U, and of O₂, F₂ and Cl₂, each have a shift that is fitted to measured formation enthalpies.", "The density takes Pu's mass number as 244.", "A label such as O1 counts that element's sites, in the structure's order.", "The formation energy is relative to bcc Rb, bcc Ba, Pu's fitted energy and O₂'s fitted energy.", "Our list of phases has no other structure of this formula, so none was compared.", "The moments on plutonium are the spins alone, without the orbital moment, which opposes the spin and is usually as large or larger. The real moments on plutonium, and their order, may be quite different, or they may vanish.", "Plutonium has no stable isotope, so this crystal is radioactive.", "Its gap is called direct or indirect in the zone of the magnetic cell, which is 4 times as large as the crystal's primitive cell and folds its bands.", "The formation energy isn't corrected for spin–orbit coupling.", "In our tests on NpO₂ and PuO₂, the gap in r²SCAN+U was 0.9 to 1.4 eV too narrow (against the measured gaps in McCleskey et al., J. Appl. Phys. 113, 013515, 2013).", "r²SCAN+U can choose the wrong magnetic order, or give one to a crystal that really has none."], "caution": "Some of these results are doubtful; see the notes after them.", "values": {"formation_energy_eV_per_atom": -2.841, "energy_above_hull_meV_per_atom": 0, "band_gap_eV": 1.62, "gap_is_direct": true, "least_direct_gap_eV": 1.62, "density_g_per_cm3": 7.04, "volume_Å3_per_atom": 17.85, "magnetic_order": "antiferromagnetic", "kind_of_order_is_decided_in_this_method": true, "net_moment_μB_per_formula_unit": 0.0, "band_gap_with_spin_orbit_eV": 1.55, "dimensions_of_bonding": 3, "is_polar": false, "nearest_neighbours_Å": {"Pu–O": 1.97, "Rb–O": 2.85, "Ba–O": 2.94}, "neighbours": {"Rb": "9 O (1 at 2.85, 4 at 3.09 and 4 at 3.20 Å)", "Ba": "12 O (8 at 2.94 and 4 at 3.08 Å) [BaO₁₂ cuboctahedron]", "Pu": "6 O (1 at 1.97, 1 at 2.16 and 4 at 2.19 Å) [PuO₆ octahedron, uneven bonds, angles 85 to 95°]", "O1": "2 Pu at 2.16 Å (180° apart) and 4 Ba at 3.08 Å", "O2": "1 Pu at 1.97 Å and 5 Rb (1 at 2.85 and 4 at 3.09 Å)", "O3": "2 Pu at 2.19 Å (170° apart), 2 Ba at 2.94 Å and 2 Rb at 3.20 Å"}, "shortest_distances_of_other_pairs_Å": {"Rb–Pu": 3.76, "Ba–Pu": 3.76}, "lowest_mixture_of_other_formulas": [{"formula": "RbBaPuO4", "space_group": "I4mm", "share_of_atoms": 0.583, "formation_energy_eV_per_atom": -2.868, "structure_is_from": "Alexandria"}, {"formula": "Rb2PuO4", "space_group": "I4/mmm", "share_of_atoms": 0.292, "formation_energy_eV_per_atom": -2.441, "structure_is_from": "the Materials Project"}, {"formula": "PuO2", "space_group": "Fm-3m", "share_of_atoms": 0.125, "formation_energy_eV_per_atom": -3.613, "structure_is_from": "the Materials Project"}], "energy_above_that_mixture_meV_per_atom": -5}, "structure": {"cell": {"a": 4.356, "c": 22.578}, "sites": [["Rb", "4e", 0, 0, 0.1913], ["Ba", "2a", 0, 0, 0], ["Pu", "4e", 0, 0, 0.4044], ["O", "2b", 0, 0, 0.5], ["O", "4e", 0, 0, 0.3173], ["O", "8g", 0, 0.5, 0.0873]], "relaxed_in": "r²SCAN+U (U = 1 eV on Pu)", "before_relaxation": {"source": "a calculated one from the Alexandria database", "space_group": "I4/mmm", "cell": {"a": 4.369, "c": 22.855}, "sites": [["Rb", "4e", 0, 0, 0.191], ["Ba", "2a", 0, 0, 0], ["Pu", "4e", 0, 0, 0.4052], ["O", "2b", 0, 0, 0.5], ["O", "4e", 0, 0, 0.3187], ["O", "8g", 0, 0.5, 0.087]]}}, "notes_on_the_results": {"notes": ["Through its 12 O, Ba shares faces with 4 Ba and 8 Pu, and corners with 4 Ba. Through its 6 O, Pu shares faces with 4 Ba, and corners with 5 Pu (Pu–O–Pu 170 to 180°). That count leaves out Rb.", "The relaxed crystal is itself among the listed phases, one from Alexandria.", "An order of the f orbitals shifts atoms by up to 0.04 Å, which is averaged out in the structure that is given.", "Occupations of the f shells' natural orbitals, out of 1 for each spin, with U = 1 eV on Pu: Pu, majority 0.99, 0.98 × 2, 0.41, 0.27, 0.26, 0.04 and minority 0.24, 0.18 × 2, 0.09, 0.08, 0.06, 0.00. These 5f orbitals are found without spin–orbit coupling, which would mix them, so the real states are combinations of them.", "The electrons with a U may settle in several states, and this is the lowest that a search found in this cell. The orbitals with a U have less symmetry than the starting structure, and the atoms were free to follow."]}, "run_times": {"relaxation_and_ground_state": ["The learned potential PET-OMat, first guess at the structure, which DFT may not use (12 atoms): 6 s on 4 vCPUs (AMD EPYC).", "r²SCAN+U single point, 21 runs: from 38 s (12 atoms, 49 k-points, spin-polarised) to 12 min (48 atoms, 6 k-points, spin-polarised, light settings) on 4 vCPUs (Intel Xeon), summing to 47 min.", "r²SCAN+U single point, 5 runs (spin-polarised): from 28 s (12 atoms, 49 k-points) to 3.6 min (48 atoms, 12 k-points, light settings) on 16 vCPUs (Intel Xeon), summing to 8.4 min.", "r²SCAN+U search for the lowest filling of the orbitals, 3 runs (spin-polarised, light settings): from 4.9 min (12 atoms, 25 k-points) to 22 min (48 atoms, 6 k-points) on 4 vCPUs (Intel Xeon), summing to 34 min.", "r²SCAN+U relaxation, 3 runs (12 atoms, spin-polarised): from 3.3 min (40 k-points, 4 steps) to 8.9 min (40 k-points, 6 steps) on 4 vCPUs (Intel Xeon), summing to 20 min.", "r²SCAN+U relaxation, 5 runs (spin-polarised): from 85 s (12 atoms, 192 k-points, 2 steps) to 22 min (48 atoms, 12 k-points, 15 steps) on 16 vCPUs (Intel Xeon), summing to 36 min.", "r²SCAN+U relaxation (48 atoms, 48 k-points, spin-polarised, 2 steps): 15 min on 32 vCPUs (Intel Xeon).", "r²SCAN+U relaxation, with its SCF unconverged (48 atoms, 48 k-points, spin-polarised): 20 min on 16 vCPUs (Intel Xeon).", "r²SCAN+U single point with band energies, 3 runs (48 atoms, spin-polarised): from 3.1 min (10 k-points, bands at 7 k-points) to 7.8 min (48 k-points, bands at 26 k-points) on 16 vCPUs (Intel Xeon), summing to 15 min.", "r²SCAN+U+SOC single point with band energies (48 atoms, 10 k-points, bands at 7 k-points): 37 min on 16 vCPUs (Intel Xeon).", "Together these used 46 vCPU-hours."]}}